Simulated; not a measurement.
{"step": "CH3N(CH2)CH2CN(CH3)CH3* + O* → CH3N(CH)CH2CN(CH3)CH3* + OH*", "face": "Ni(111)", "about": "Part of a network of reactions for the thermal atomic layer deposition of Ni on itself. The slab was cut from the crystal at rev-vdW-DF2's lattice (a = 3.497 Å), and is 6.1 Å thick, with its lowest 50% of atoms held. It's a magnet in rev-vdW-DF2, with up to 0.7 μB on an atom, and the learned potentials that proposed its structures take no spin. In rev-vdW-DF2's tests of this slab with Cl, CO and an adatom, a finer k-mesh than the energies' moved an energy of adsorption by up to 0.01 eV (0.8%), a wider cell (where the site was the same) by 0.007 eV (0.4%), and more held layers by 0.01 eV (0.6%), where the percentages are of those energies' mean size. r²SCAN+rVV10 makes the clean slab a stronger magnet than rev-vdW-DF2 does (0.81 μB an atom against 0.65), and can stand apart on it: counted from CH₄ and H₂, it puts a C atom 0.48 eV higher, against at most 0.13 on the pure metals without spin.", "method": "Plane-wave PAW DFT in our DFT code. rev-vdW-DF2 made the structures and vibrations, from starts that learned potentials proposed, and r²SCAN+rVV10, optB88-vdW and RPBE are single points on those structures. optB88-vdW is close kin to rev-vdW-DF2, so their agreement shows little, and RPBE has no dispersion, so it binds large fragments too weakly. A star marks what is adsorbed. Each fragment is alone in its cell on a clean face, where a film that grows is crowded and rough. Energies are electronic, with no zero-point energy unless they say so. The slab is Ni64, with its lowest 32 atoms held, in a cell of 0.85 nm² by 22.5 Å, with a dipole correction. Its k-mesh is 2×2 shifted for structures and 3×3 shifted for energies, which are extrapolated from a Gaussian smearing of 0.2 eV. Each energy had a search for lower electronic states. rev-vdW-DF2's also tested for a magnet, and the other methods have spin only where it found one. Wavenumbers are with the slab held still, so by the reduced mass the stretch of a bond to one of its atoms is too low, by up to about half where that atom is much the lighter. Reactants and products are each at their lowest found, and apart, from runs that aren't among those timed here. Atoms count as bonded within 1.22 times the sum of their covalent radii plus 0.1 Å, and hollows of different stacking aren't told apart.", "search": "The learned potential PET-MAD began 18 scans and 40 guesses with the bonds half made, and refined the lowest, which it also tried at 24 other places. Another learned potential climbed from 32 copies of the lowest tops. DFT tried 2 of the lowest paths, and a lower one may exist. Moves between sites and conformers are taken to be faster than the step. One calculator jumped between all these structures, which is the likely cause of any warning on its trajectory's energy.", "known_errors": ["Against 15 barriers of small molecules on Ru, Rh, Ir and NiAl, derived from measurements (three are those of functionals that match molecular beams, one of them RPBE), the mean absolute error was 0.41 eV (46% of the mean size) in rev-vdW-DF2, 0.50 (55%) in r²SCAN+rVV10, 0.35 (39%) in optB88-vdW and 0.16 (18%) in RPBE. On average rev-vdW-DF2 put the 7 from the gas 0.56 eV (77%) too low, the 5 splittings on the surface 0.29 eV (31%) too low and the 3 recombinations 0.28 eV (22%) too high. In rev-vdW-DF2, 29 differences between them of over 0.2 eV (0.87 on average) were 58% off, and 86% had the right sign. So rev-vdW-DF2 missed our pass mark (0.2 eV and 25%, with differences under 50% off and 85% right in sign). RPBE met it. Trends between faces are barely tested. No measured case had a halogen, a precursor or a large ligand, or was on Mo or a silicide.", "A random 162 steps were searched again on PET-MAD alone, about three times as hard and from another seed. In rev-vdW-DF2 its top was over 0.1 eV lower (about 14% of a typical barrier) in 24, and that much higher in 11. Only 10 of the lower ones were converged saddles that lead to the products, and those were at most 0.5 eV lower.", "As a test of the program alone, VASP made r²SCAN+rVV10 single points on the same structures for 1099 steps of smaller fragments without spin. Its barriers differed from our DFT code's by a mean 0.004 eV (0.6% of their mean size), and by at most 0.03."], "outcome": "The top is a saddle that was converged on DFT's forces, with a negative curvature along its mode. DFT relaxations from its two sides gave the structures before and after it. Those could stop at 0.05 eV/Å, so either may be a shelf and no true minimum.", "top_above_the_reactants_eV": {"rev-vdW-DF2": 1.37, "r²SCAN+rVV10": 1.28, "optB88-vdW": 1.47, "RPBE": 1.46, "range": "0.19 eV, 14% of their mean size (0.19 eV without RPBE)"}, "reaction_energy_eV": {"rev-vdW-DF2": 0.27, "r²SCAN+rVV10": 0.08, "optB88-vdW": 0.34, "RPBE": 0.33, "range": "0.26 eV, 102% of their mean size (0.26 eV without RPBE)", "signs": "agree"}, "rates": {"about": "By transition-state theory, at kT/h over the highest in free energy of the top and the two sides, with no tunnelling, diffusion or count of equivalent paths. Where two fragments meet, a constant is per site, and is to be multiplied by both coverages. The adsorbate's atoms vibrate harmonically on a rigid slab, with imaginary modes and those under 50 cm⁻¹ raised to that, which understates the entropy of what is loosely bound.", "°C": [200, 300, 400], "forward": {"rev-vdW-DF2_zero_point_change_to_the_top_eV": -0.2, "rev-vdW-DF2_prefactor_over_the_top_at_300_°C_per_s": "1.6e+13", "log10_rate_constant_per_s": {"rev-vdW-DF2": [0.7, 2.9, 4.6], "r²SCAN+rVV10": [1.7, 3.8, 5.3], "optB88-vdW": [-0.4, 2.1, 3.8], "RPBE": [-0.2, 2.2, 3.9], "range": [2.1, 1.7, 1.5], "range_without_RPBE": [2.1, 1.7, 1.5]}}, "backward": {"rev-vdW-DF2_zero_point_change_to_the_top_eV": -0.15, "rev-vdW-DF2_prefactor_over_the_top_at_300_°C_per_s": "1.1e+13", "log10_rate_constant_per_s": {"rev-vdW-DF2": [2.8, 4.7, 5.9], "r²SCAN+rVV10": [1.8, 3.8, 5.2], "optB88-vdW": [2.6, 4.5, 5.8], "RPBE": [2.6, 4.5, 5.8], "range": [1.0, 0.9, 0.7], "range_without_RPBE": [1.0, 0.9, 0.7]}}}, "in_rev-vdW-DF2": {"apart": {"CH3N(CH2)CH2CN(CH3)CH3*": "C to 1 Ni; N to 1 Ni (×2); C to 2 Ni", "O*": "O to 3 Ni", "CH3N(CH)CH2CN(CH3)CH3*": "C to 2 Ni; N to 1 Ni (×2); C to 3 Ni", "OH*": "O to 3 Ni"}, "along_the_path": {"before": {"eV_against_the_top_on_the_structures_mesh": -1.12, "parting_C1–H3_Å": 1.1, "forming_H3–O22_Å": 2.4, "bonded": "C to 2 Ni (×2); N to 1 Ni (×2); O to 3 Ni"}, "top": {"eV_against_the_top_on_the_structures_mesh": 0.0, "parting_C1–H3_Å": 1.5, "forming_H3–O22_Å": 1.25, "bonded": "C to 3 Ni; H to 1 Ni; N to 1 Ni (×2); C to 2 Ni; O to 3 Ni"}, "after": {"eV_against_the_top_on_the_structures_mesh": -0.72, "parting_C1–H3_Å": 2.65, "forming_H3–O22_Å": 0.98, "bonded": "C to 3 Ni; N to 1 Ni (×2); C to 2 Ni; O to 2 Ni"}}, "at_the_top": {"bonds_to_the_slab_Å": {"C1–Ni(s)": [1.98, 2.09, 2.35], "H3–Ni(s)": [1.79], "N4–Ni(s)": [2.0], "C12–Ni(s)": [1.9, 1.92], "N13–Ni(s)": [2.02], "O22–Ni(s)": [1.89, 1.9, 2.16]}, "own_bonds_Å": {"C1–N4": 1.46, "N4–C5": 1.48, "N4–C9": 1.49, "C9–C12": 1.52, "C12–N13": 1.48, "N13–C14": 1.48, "N13–C18": 1.48, "H3–O22": 1.25}, "bader_charge_e": -1.21, "bader_charges_e": {"C1": -0.14, "N4": -0.94, "C5": 0.29, "C9": 0.3, "C12": -0.01, "N13": -0.93, "C14": 0.28, "C18": 0.29, "O22": -0.97}, "work_function_eV": {"clean": 5.33, "with_it": 3.56}, "d_band_centre_of_the_bonded_atoms_when_clean_eV": -1.46, "moment_of_the_cell_μB": {"clean": 41.45, "with_it": 39.73}, "largest_move_of_a_slab_atom_Å": 0.14, "wavenumbers_cm-1": "1604i 99 105 124 147 174 196 206 248 252 274 276 293 315 326 343 367 420 453 460 470 483 536 562 595 785 836 879 930 954 985 1011 1049 1069 1088 1120 1122 1137 1172 1200 1212 1234 1303 1361 1366 1383 1392 1407 1408 1420 1424 1428 1433 1437 2859 2878 2881 2887 2890 2921 2958 2961 2977 3002 3004 3016", "structure_Å": "C1 0.00 0.00 1.61; H2 0.88 -0.20 2.25; H3 -0.14 1.49 1.71; N4 -1.16 -0.77 2.04; C5 -0.83 -1.91 2.92; H6 -0.56 -1.55 3.93; H7 -1.70 -2.58 2.99; H8 0.01 -2.47 2.48; C9 -2.34 -0.02 2.56; H10 -1.98 0.92 3.02; H11 -2.78 -0.63 3.37; C12 -3.41 0.26 1.51; N13 -4.62 0.90 2.07; C14 -4.38 2.14 2.85; H15 -4.00 1.89 3.86; H16 -3.64 2.77 2.33; H17 -5.32 2.69 2.94; C18 -5.49 0.00 2.86; H19 -5.04 -0.20 3.85; H20 -6.47 0.50 3.00; H21 -5.64 -0.94 2.32; O22 -0.17 2.70 1.40; Ni(s) -1.39 -1.10 0.08; Ni(s) -0.18 1.08 -0.03; Ni(s) 1.05 -0.99 0.11; Ni(s) -3.85 -0.99 0.11; Ni(s) -2.69 1.15 0.00; Ni(s) -5.15 1.17 0.13; Ni(s) -1.43 3.30 0.11; Ni(s) 1.10 3.30 0.12"}}, "run_times": ["a search for a fragment's poses with the learned potential PET-MAD (85 atoms): 482 s on 16 vCPUs (AMD EPYC).", "a search for a step's saddles with the learned potential PET-MAD (86 atoms): 1,505 s on 16 vCPUs (AMD EPYC).", "rev-vdW-DF2 search for a saddle and its ends in our DFT code, with the learned potential PET-MAD choosing the steps (86 atoms): 1,382 s on 16 vCPUs (Intel Xeon).", "rev-vdW-DF2 relaxation of a slab in our DFT code (64 atoms): 78 s on 16 vCPUs (AMD EPYC).", "rev-vdW-DF2 single point on a slab in our DFT code, with a search for lower electronic states, 3 runs (64 to 86 atoms): 145 to 284 s each on 16 vCPUs (AMD EPYC, Intel Xeon).", "r²SCAN+rVV10 single point on a slab in our DFT code, with a search for lower electronic states, 2 runs (64 to 86 atoms): 550 to 684 s each on 16 vCPUs (AMD EPYC, Intel Xeon).", "optB88-vdW single point on a slab in our DFT code, with a search for lower electronic states, 2 runs (64 to 86 atoms): 158 to 283 s each on 16 vCPUs (AMD EPYC, Intel Xeon).", "RPBE single point on a slab in our DFT code, with a search for lower electronic states, 2 runs (64 to 86 atoms): 143 to 316 s each on 16 vCPUs (AMD EPYC, Intel Xeon).", "searches for saddles and their ends with a learned potential, and not DFT (86 atoms): 16 s on one shared H100.", "rev-vdW-DF2 force constants of an adsorbate by finite differences in our DFT code, 4 runs (86 atoms): 667 to 1,359 s each on 16 vCPUs (AMD EPYC, Intel Xeon)."]}